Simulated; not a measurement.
{"formula": "BaDyCuTe3", "space_group": "Cmcm", "property": "barrier to an ion's migration", "of": {"ion": "Cu", "charge": 1, "mechanism": "vacancy", "path": "the easiest"}, "method": {"name": "r²SCAN+rVV10 in a supercell, on paths from nudged elastic bands in the learned potential PET-OMat", "program": "Our DFT code, with UPET 0.3.1 and ASE 3.30 for the paths", "known_error": ""}, "notes": ["The barrier is the least energy, above the lowest form of one isolated vacancy, at which the hops that were found join into an endless path. The energy to make the vacancy, its binding to other defects, and zero-point motion are left out.", "The supercell has 60 atoms and repeats every 11.3 Å, with the crystal's lattice held. The vacancy is made by removing Cu⁺, against a uniform background charge, so no polaron goes with it.", "The potential's own figures and the size corrections come from structures that the learned potential PET-OMat relaxed and DFT didn't. The potential was trained on PBE, and has no notion of charge.", "Each energy has its own size correction, for the strain between the defect and its periodic copies, which the potential finds in a cell of 240 atoms.", "The search follows a limited number of forms and hops, and can miss a lower path.", "Fixed settings of the search for hops, unless a run says otherwise: BFGS relaxes the defect's forms to 0.015 eV/Å or for 150 steps, whichever comes first. Each hop is first relaxed halfway along, in up to 5 of the roomiest ways past the atoms in between. Only hops that may bear on a barrier, and a few more, get a band, by one of those ways. Another way gets one only if its middle lies below that band's top, so a lower way can be missed. A band starts with 5 to 9 images between its ends, and has springs of 1 eV/Å² and the improved tangent. FIRE moves it to 0.3 eV/Å or for 25 steps, and then, with its top image climbing and looser limits for the others, to 0.04 eV/Å or for 80 steps. A band that passes a resting place is split there. A top image that hasn't settled is then moved on its own, by BFGS. A hop is given up if its ends relax to other places, if over 0.12 eV/Å is left on its top image, or if an atom jumps over 2.2 Å between images. In a larger cell BFGS relaxes each form and saddle to 0.01 eV/Å or for 110 steps, with a saddle kept from moving along its unstable mode, or along its band if none is found. It counts as lost there if its fastest atom's distance to one of its 4 nearest neighbours changes by over 0.3 Å. Any band still running 120 minutes into the search is stopped, and so is any relaxation at 180 minutes.", "Fixed settings of the denser bands in PET-OMat: up to 12 hops that still have no saddle, and may decide the easiest path or the barrier that was asked for, get such bands from two starts, and keep the lower. Those have 7 to 35 images between their ends, whatever number the run has set, and springs of 5 eV/Å². FIRE moves them whole for up to 250 steps, and only then do their top images climb, by BFGS. They are given up 220 minutes into the search, and in this potential the search's other two limits on time are 180 minutes longer than usual.", "Fixed settings of DFT's correction of a hop: it takes up to 10 quasi-Newton steps, which start from the potential's force constants and move no atom over 0.2 Å. They end once the next is predicted to change the energy by under 0.02 eV, or 0.06 after the last that is allowed, and that change is added. A saddle whose first forces reach 0.15 eV/Å (rms) is also tested by a step off it, if any step is left.", "The values leave out spin–orbit coupling.", "The remaining notes are on the crystal's structure and ground state.", "Dy is calculated as trivalent, with its 4f electrons held in the core, so their moment and levels are left out. Its PAW file is pslibrary's, regenerated with an added f projector that was set by agreement with VASP.", "r²SCAN+rVV10 puts Cu's and Ag's filled d levels too high, so such a compound's gap is typically 0.6 to 1.1 eV too narrow, and can close.", "With spin–orbit coupling a gap in r²SCAN+rVV10 is usually too narrow, so it needn't be nearer the real one than the gap without.", "The ground state's values with spin–orbit coupling are our DFT code's without it, plus the changes that VASP finds in r²SCAN, since our DFT code can't add it with our PAW files that hold 4f electrons in the core."], "caution": "Some of these results are doubtful; see the notes after them.", "values": {"barrier_eV": 1.37, "path_crosses_the_crystal": "along a", "hops_calculated_in_DFT": [{"between": "two Cu sites", "length_Å": 4.4, "direction": "along a", "saddle_above_the_lowest_form_eV": 1.37}], "neighbours_of_the_moving_ion": {"at_the_limiting_saddle": "3 Te at 2.48 to 2.68 Å and 1 Dy at 2.72 Å", "nearest_other_atom_there": "Ba at 3.02 Å", "nearest_Te_there_had_they_not_moved": "2.25 to 2.83 Å", "nearest_Te_when_it_is_on_its_lattice_site": "4 at 2.64 to 2.67 Å"}, "size_correction_in_the_barrier_eV": -0.02, "by_the_learned_potential_alone": {"barrier_eV": 1.31, "energies_along_the_limiting_hop_without_size_correction_eV": [0.0, 0.12, 0.35, 0.73, 1.17, 1.33, 1.17, 0.73, 0.35, 0.13, 0.0], "limiting_hop_bows_by_Å": 0.8}}, "structure": {"cell": {"a": 4.401, "b": 14.794, "c": 11.325}, "sites": [["Ba", "4c", 0, 0.2507, 0.25], ["Dy", "4a", 0, 0, 0], ["Cu", "4c", 0, 0.5331, 0.25], ["Te", "4c", 0, 0.9305, 0.25], ["Te", "8f", 0, 0.3628, 0.5609]], "relaxed_in": "r²SCAN+rVV10", "starting_structure": "a calculated one from the Materials Project"}, "ground_state": {"method": "r²SCAN+rVV10", "program": "our DFT code", "energy_above_hull_meV_per_atom": 0, "magnetic_order_without_4f_moments": "none"}, "notes_on_the_results": {"notes": ["For the vacancy, DFT's energy is that of a structure which the potential relaxed and DFT didn't, since DFT's forces on it were already small.", "On the potential's vacancy and saddle, r²SCAN+rVV10 found forces of 0.04 eV/Å (rms). Relaxing the saddle in r²SCAN+rVV10 moved atoms by up to 0.09 Å. That took 1 step for the saddle.", "Of 4 candidate hops, the potential has a finished band for each. With no correction for the cell's size, it has the limiting hop's top at 1.33 eV. The lowest hops that this calculation left to the potential are one of 5.75 Å in the bc plane, with its top at 1.77 eV; one of 7.72 Å along ⟨110⟩, at 1.85 eV by a path that bows 3.8 Å; one of 7.24 Å, at 1.88 eV by a path that bows 2.8 Å.", "By the potential alone, on structures that it relaxed and with its size corrections, joining hops into one network in the ab plane takes 0.48 eV more than its own easiest path. As the potential relaxes it, the path of that network's highest hop bows 3.8 Å, so there may be other ways between its ends, which weren't followed.", "Joining hops into one network in all three directions takes 1.89 eV, by a calculation that rests partly on structures which only the potential relaxed. As the potential relaxes it, the path of the 1.89 eV hop bows 2.8 Å, so there may be other ways between its ends, which weren't followed.", "To the potential this lattice is squeezed, with a mean pressure of 1.2 GPa, which can shift its own values.", "In the supercell the potential has 1.33 eV for the saddle that limits its own easiest path, and on the same structures, with no atom moved, a second potential, MACE-MPA-0, has 1.27 eV.", "The remaining notes are on the crystal's structure and ground state.", "The ground state's band edges weren't searched for again with spin–orbit coupling, so its gap with that may be too wide."]}, "run_times": {"this_property": ["The learned potential PET-OMat, relaxations and nudged elastic bands for a vacancy's hops, then single points of the smaller cell in MACE-MPA-0 (59 atoms, at least 4 paths, minima and saddles relaxed again with 239 atoms): 5.6 min on 16 vCPUs (Intel Xeon).", "The learned potential PET-OMat, finite-difference Hessian to precondition DFT's steps, 2 runs (59 atoms): 23 to 25 s each on 4 vCPUs (AMD EPYC).", "Our DFT code, r²SCAN+rVV10 single point, 3 runs (59 atoms, 4 k-points, charged cell): 21 to 42 s each on 16 vCPUs (Intel Xeon), summing to 1.7 min.", "Together these used 2.0 vCPU-hours."]}}